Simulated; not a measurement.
{"material": "amorphous Si₈₉Al₁₁ oxynitride with 35% N", "nominal_atomic_percent": {"Al": 4.14, "N": 21.82, "O": 40.52, "Si": 33.52}, "how_its_cells_were_made": "The learned potential PET-MAD-S 1.6 cooled 6 melts of about 101 atoms (starting temperature 3900 to 4400 K) at 87 to 97 K/ps, with its pressure corrected to DFT's, to 45% of their starting temperature, and then to 300 K in a few ps. VASP, in r²SCAN+rVV10 without spin, then relaxed each glass's atoms and volume at 0 K. Springs kept the hot anions from pairing. So fast a quench leaves more disorder than a real glass has, and the composition may really crystallise or unmix.", "cell": "Number 1 of 6. One cell's values scatter about the glass's.", "atoms_in_the_cell": {"Al": 4, "N": 22, "O": 41, "Si": 34}, "structure": {"method": "A learned potential's quench, last relaxed in r²SCAN+rVV10 by our DFT code.", "cubic_cell_side_angstrom": 10.859, "positions_angstrom": {"Al": [[0.14, 1.43, 1.06], [5.09, 8.47, 6.81], [5.67, 7.52, 3.23], [1.3, 0.6, 3.97]], "N": [[4.73, 5.9, 3.47], [2.51, 3.01, 7.22], [9.7, 1.48, 6.19], [5.95, 5.06, 1.06], [1.19, 10.73, 0.95], [2.96, 5.33, 5.74], [8.44, 8.61, 8.19], [4.78, 9.08, 3.42], [2.07, 9.9, 3.63], [10.37, 1.05, 3.45], [2.94, 10.77, 7.52], [5.55, 9.68, 8.17], [9.57, 6.73, 9.99], [4.84, 6.74, 7.25], [10.86, 5.59, 1.32], [0.74, 4.57, 9.49], [0.23, 9.63, 7.27], [3.41, 9.57, 1.15], [8.12, 2.45, 8.35], [1.96, 5.2, 3.14], [0.91, 3.13, 1.37], [3.74, 0.5, 10.04]], "O": [[1.38, 7.88, 1.87], [4.93, 1.65, 8.31], [8.75, 10.7, 1.71], [6.91, 6.96, 10.03], [2.71, 7.48, 4.28], [7.16, 5.12, 7.6], [8.18, 6.44, 1.47], [6.51, 3.81, 3.47], [6.12, 10.35, 1.3], [7.6, 1.36, 3.48], [2.24, 2.05, 3.2], [4.24, 3.41, 2.36], [4.5, 0.8, 2.84], [8.97, 3.35, 4.32], [2.01, 9.36, 9.52], [1.46, 1.05, 5.62], [9.31, 8.05, 5.76], [3.0, 3.15, 9.81], [2.77, 5.45, 8.31], [7.25, 7.45, 4.01], [7.55, 0.2, 6.95], [8.17, 8.98, 0.01], [6.81, 8.79, 6.15], [5.0, 4.06, 6.83], [9.51, 4.72, 8.08], [5.93, 7.71, 1.53], [10.73, 6.97, 7.73], [7.53, 0.61, 10.32], [5.44, 2.68, 10.71], [3.98, 2.73, 4.88], [7.09, 2.5, 5.79], [0.54, 3.34, 4.39], [9.8, 1.89, 10.73], [8.45, 9.87, 4.21], [7.65, 4.24, 10.09], [9.47, 0.28, 8.67], [0.82, 1.32, 8.1], [3.91, 9.17, 5.81], [5.24, 4.85, 9.28], [2.36, 7.87, 7.37], [2.31, 5.54, 0.59]], "Si": [[7.46, 2.79, 4.24], [3.37, 8.98, 4.33], [7.57, 10.36, 0.63], [9.93, 8.31, 7.23], [2.57, 10.36, 10.73], [4.4, 0.07, 8.44], [8.8, 0.27, 3.27], [3.15, 6.45, 7.1], [2.09, 1.35, 7.07], [4.26, 2.09, 9.78], [1.52, 6.27, 1.84], [6.05, 4.16, 10.5], [3.88, 2.17, 3.33], [3.61, 3.77, 6.11], [5.56, 5.28, 7.74], [1.9, 9.37, 7.87], [7.15, 9.66, 7.58], [5.35, 4.59, 2.61], [1.36, 3.56, 2.99], [6.66, 6.59, 0.76], [10.47, 5.77, 8.82], [9.53, 6.24, 0.72], [10.17, 2.31, 4.71], [8.07, 1.71, 6.81], [4.73, 10.14, 2.12], [10.5, 0.44, 7.43], [2.2, 3.98, 8.65], [3.16, 5.93, 4.16], [8.24, 7.87, 9.7], [1.03, 4.49, 0.33], [8.76, 1.4, 9.6], [8.08, 4.13, 8.5], [7.97, 8.5, 4.94], [1.91, 9.47, 1.99]]}}, "density": {"method": "The volume that VASP's r²SCAN+rVV10 gave after the learned potential's quench.", "known_error": "It was 4% from the measured density (root mean square) in 45 oxide glasses and dense films.", "g_per_cm3": 2.63}, "thermal_conductivity": {"method": "Calculated by the harmonic theory of Allen and Feldman, in r²SCAN+rVV10 without spin, by our plane-wave PAW DFT code. That relaxed the cell's atoms again at its volume, to 0.003 eV/Å, and found its force constants by perturbation theory, at 500 eV and Γ. They were interpolated to 4×4×4 wavevectors, with the long-ranged forces of the Born charges. A mode's diffusivity sums its couplings to the others by the heat flux, and we gave that sum's delta function a Gaussian's standard deviation of 1.6 meV, which is four spacings of the lower half of the modes. The modes have Bose–Einstein statistics, and the structure is frozen at every temperature. Anharmonicity, the long free paths of sound waves, any electrons' heat and a film's interfaces are left out.", "known_error": "It usually reads low, and it failed its check on films. For about 55 bulk oxide glasses at room temperature, it gave a median 0.8 of the measured value, and 0.65 to 1.1 for eight in ten. About a quarter of those were measured as diffusivities, which we multiplied by our own heat capacities. For 19 oxide and nitride films the median was 0.8 too, but that range was 0.5 to 1.6, and it predicted the changes between one laboratory's films no better than assuming none. In–Zn and In–Ga–Zn oxides read 0.45 to 0.75, and no oxide of Hf or Zr could be checked. Other temperatures are nearly unchecked, and the cold values can be much lower still, as Si₃N₄'s was at 100 K.", "at_300_k_w_per_m_k": 1.06, "along_x_y_and_z_at_300_k_w_per_m_k": [0.938, 1.19, 1.06], "by_temperature_w_per_m_k": {"100 K": 0.439, "150 K": 0.666, "200 K": 0.836, "250 K": 0.964, "300 K": 1.06, "400 K": 1.2, "500 K": 1.28, "600 K": 1.33}}, "dielectric_response": {"method": "Perturbation theory in r²SCAN+rVV10 by our DFT code, on a shifted 2×2×2 mesh, with the ions' part from the harmonic modes at Γ. One soft mode can dominate that part in a cell.", "known_error": "These weren't themselves checked against measurements. In 356 oxide cells both constants were a median 2% above those of a method in VASP, whose static constant erred by about 25% against measured oxides. That one was 1.6 to 1.8 times too high for five of nine films with much La or Zr, and only 0.4 to 0.6 of the four highest measured constants, those of Nb₂O₅, SrTa₂O₆, LaLuO₃ and a bismuth borate.", "electronic_dielectric_constant": 2.83, "static_dielectric_constant": 5.67, "mean_born_charges_e": {"Al": 2.72, "N": -2.12, "O": -1.79, "Si": 3.21}}, "run_times": ["r²SCAN+rVV10 relaxation, perturbation theory with a field and Allen–Feldman sums in our DFT code (101 atoms): 504 s on 16 vCPUs (AMD EPYC)."]}